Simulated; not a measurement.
{"formula": "SrTiO3", "space_group": "I4/mcm", "property": "spin–orbit splittings at the band edges", "method": {"name": "r²SCAN with spin–orbit coupling", "program": "dft", "known_error": "In our tests on 11 semiconductors with no atom heavier than tellurium, r²SCAN's split-off energies were typically 5% under the measured ones (in Carrier and Wei, arXiv:cond-mat/0403409), while its gaps are usually too narrow, and its spin splittings have had only one test against measurement (Sakano et al., arXiv:1205.3005)."}, "notes": ["The bands, and so the gap, were made self-consistent with spin–orbit coupling, with no atom moved.", "The crystal has an inversion, which with time reversal keeps every level twofold, so no band's spins are split.", "The remaining notes are on the crystal's structure and ground state.", "The gap in r²SCAN is typically 20 to 30% too narrow, by our tests."], "values": {"r²SCAN_gap_without_the_coupling_eV": 2.31, "r²SCAN_gap_with_the_coupling_eV": 2.29, "valence_top_at": "Γ", "conduction_bottom_at": "Γ", "valence_spin_splitting_meV": 0, "valence_spin_splitting_coefficient_α_eV_Å": 0, "conduction_spin_splitting_meV": 0, "conduction_spin_splitting_coefficient_α_eV_Å": 0}, "measured": ["The measured band gap is 3.25 eV, at an unstated temperature, for the crystal whose published structure has space group Pm-3m (quoted by Ricca and Aschauer, arXiv:2202.01073, 2022).", "A measured gap includes the effects of vibrations and of spin–orbit coupling, which usually narrow it, and an optical one is lower again by the exciton's binding. Where the gap is indirect, a value that isn't said to be direct or indirect may be the lowest direct gap.", "Measured: band gap 3.26 eV (perovskite, single crystal, 3 K, optical absorption)."], "structure": {"cell": {"a": 5.518, "c": 7.827}, "sites": [["Sr", "4b", 0, 0.5, 0.25], ["Ti", "4c", 0, 0, 0], ["O", "4a", 0, 0, 0.25], ["O", "8h", 0.2333, 0.7333, 0]], "relaxed_in": "r²SCAN", "starting_structure": "a calculated one from the Materials Project"}, "ground_state": {"method": "r²SCAN", "program": "dft", "energy_above_hull_meV_per_atom": 0, "magnetic_order": "none"}, "notes_on_the_results": {"notes": ["Without the coupling, the conduction edge at Γ has three levels within 9.3 meV. With it, the second pair of levels there lies 5.6 meV higher than the first, and the third 33 meV higher. The closest fit to one threefold level has a split-off energy of 29 meV, with the reverse of the coupling's sign in p orbitals. That doesn't count as a value, since unrelated levels can fit so small an energy by chance.", "Without the coupling, the valence edge isn't a threefold level that lies clear of the other bands, so it gets no split-off energy."]}, "run_times": {"this_property": ["r²SCAN+SOC single point with band energies (10 atoms, 75 k-points, with a search for the band edges over many further k-points): 10 s on 16 vCPUs (AMD EPYC)."]}}